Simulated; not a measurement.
{"formula": "K2Hg3Ge2Se8", "space_group": "Aea2", "property": "effective masses", "method": {"name": "r²SCAN+rVV10 without spin–orbit coupling or phonons, as the bare bands' conductivity masses, averaged over each edge's carriers at 300 K", "program": "The DFT code and BoltzTraP2 26.3.1", "known_error": "In our tests against HSE06 with spin–orbit coupling, r²SCAN's mean masses were 8% off for the electrons of 12 semiconductors and 13% off for the holes of nine, which were mostly too light."}, "notes": ["A carrier's mass is the harmonic mean over directions.", "The distance to the next band is the least at one k-point, among the states within 0.1 eV of the edge.", "Coordinates of k are in the reciprocal axes of the conventional cell.", "The remaining notes are on the crystal's structure and ground state.", "Without spin–orbit coupling, a narrow gap in r²SCAN+rVV10 of a compound of Sb, Te, Hg or Tl can be too wide as well as too narrow."], "structure": {"cell": {"a": 19.97, "b": 10.138, "c": 8.491}, "sites": [["K", "8b", 0.1206, 0.2109, 0], ["Hg", "4a", 0, 0, 0.3523], ["Hg", "8b", 0.2422, 0.4573, 0.1847], ["Ge", "8b", 0.1314, 0.2156, 0.501], ["Se", "8b", 0.0316, 0.2372, 0.3483], ["Se", "8b", 0.119, 0.0218, 0.6549], ["Se", "8b", 0.1321, 0.4112, 0.6538], ["Se", "8b", 0.2274, 0.2089, 0.3489]], "relaxed_in": "r²SCAN+rVV10", "starting_structure": "a measured one from the Crystallography Open Database"}, "values": {"electron_mass_mₑ": 0.31, "electron_masses_by_direction_mₑ": {"along a": 0.25, "along b": 0.25, "along c": 0.55}, "electron_density_of_states_mass_mₑ": 0.31, "effective_density_of_conduction_states_at_300_K_per_cm3": 4.4e+18, "conduction_bottom_at": "Γ", "distance_to_the_next_conduction_band_eV": 0.56, "hole_mass_mₑ": 0.77, "hole_masses_by_direction_mₑ": {"along b": 0.67, "along a": 0.82, "along c": 0.85}, "hole_density_of_states_mass_mₑ": 0.73, "effective_density_of_valence_states_at_300_K_per_cm3": 1.6e+19, "valence_top_at": "zone-boundary point k = (0, 1, 0)", "distance_to_the_next_valence_band_eV": 0.04}, "ground_state": {"method": "r²SCAN+rVV10", "program": "dft", "energy_above_hull_meV_per_atom": 0, "magnetic_order": "none"}, "run_times": {"this_property": ["r²SCAN+rVV10 single point with band energies, 6 runs (30 atoms, 16 k-points): from 42 s (bands at 26 k-points) to 6.0 min (bands at 320 k-points) on 16 vCPUs (AMD EPYC), summing to 21 min.", "BoltzTraP2, band interpolation and Boltzmann transport (30 atoms, 6 bands, 470 irreducible k-points): 11 s on 4 vCPUs (AMD EPYC).", "Together these used 5.6 vCPU-hours."]}}